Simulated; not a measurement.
{"formula": "Zr9W4B", "space_group": "P6_3/mmc", "property": "optical response and colour of a metal", "method": {"name": "r²SCAN", "program": "dft", "known_error": "In our tests on 21 metals, its reflectance near 633 nm missed the measured one by 4 percentage points in the median, but by 19 to 28 in copper, TiN and AuAl₂, and in an earlier test by 38 in VN."}, "notes": ["The spectrum is that of independent particles, without local fields or spin–orbit coupling. The free electrons' damping isn't calculated, but taken as 0.1 eV. The transitions between bands are smeared by 0.1 eV, and their lifetimes, which would smooth peaks and dips, are left out.", "A reflectance is a flat surface's at normal incidence, and the colour is that of its mirror reflection in daylight. They and ε are means over polarisations. The film is free-standing and has that mean ε, and the sunlight is AM1.5G. The sphere is far smaller than the wavelength, and a value for a range is a mean over photon energy.", "The lowest plasmon is taken as the first energy at which ε₁ rises through zero with an ε₂ under 2, or under 5 if that zero is sharp. The strongest peak of energy loss can lie far higher. Over 8 eV ε₁ often grazes zero, so the plasmon can be many eV wide, and another zero could have counted. Its energy hasn't been tested against measurement."], "values": {"unscreened_plasma_energy_of_free_electrons_eV": 1.7, "least_unscreened_plasma_energy_over_polarisations_eV": 1.52, "polarisation_of_plasmon_and_onset": "along c", "lowest_plasmon_eV": 18.9, "interband_onset_eV": null, "reflectance_percent": {"450 nm": 56, "550 nm": 57, "633 nm": 58, "650 nm": 58}, "permittivity_at_633_nm": {"ε1": 0.81, "ε2": 28}, "interband_ε2": {"0.5 eV": 87, "0.75 eV": 61, "1 eV": 42, "1.25 eV": 39, "1.5 eV": 32, "2 eV": 27, "3 eV": 18, "5 eV": 10}, "colour_CIELAB": {"L*": 80, "a*": 1, "b*": 1, "C*": 1}, "sunlight_absorbed_by_an_opaque_piece_percent": 40, "daylight_through_a_10_nm_film_percent": 18, "width_of_hyperbolic_range_eV": 0.0, "absorption_of_a_small_sphere_in_water_um2_per_um3": {"400 to 700 nm": 12, "700 to 1350 nm": 3.9}, "mean_interband_ε2_from_800_to_2500_nm": 49}, "structure": {"cell": {"a": 8.649, "c": 8.613}, "sites": [["Zr", "6h", 0.5397, 0.0794, 0.25], ["Zr", "12k", 0.2024, 0.4048, 0.0565], ["W", "2a", 0, 0, 0], ["W", "6h", 0.8908, 0.7816, 0.25], ["B", "2c", "1/3", "2/3", 0.25]], "relaxed_in": "r²SCAN", "starting_structure": "a calculated one from the Materials Project"}, "ground_state": {"method": "r²SCAN", "program": "dft", "energy_above_hull_meV_per_atom": 58, "magnetic_order": "none"}, "notes_on_the_results": {"notes": ["The free electrons' plasma energy is 1.70 eV (1.5 across c and 2.0 along c). The plasmon is given for light polarised along c, where the crystal conducts best. That polarisation's ε₁ first rises through zero at 0.25 eV, but with an ε₂ of 177 that is too damped to count as a plasmon. The lowest zero that is sharp, or has little loss, is the plasmon at 18.90 eV.", "For light polarised along c, the ε₂ of the transitions between bands is already over 1 at 0.3 eV, the lowest energy that is looked at, so no onset is given. A clear window, in which it stays under 1 just above the plasmon, is looked for only where the plasmon lies under 5 eV.", "At 633 nm, by axis, ε is −0.56 + 29i across c and 3.5 + 26i along c. Depending on the polarisation, it reflects 60% across c and 56% along c, a contrast of 4 points.", "The absorption of a small sphere of it in water has no strong, clear peak between 0.5 and 5 eV, but rises to 52 μm² per μm³ by 5 eV. The sphere's plasmon needs ε₁ near −3.5 and a small ε₂.", "From 1.93 eV to 2.56 eV, ε₁ is negative for one polarisation and positive for another, and that is the widest of several such stretches. But to count as hyperbolic it has to be larger in size than ε₂ in both, and no such range is 0.05 eV wide. Within that stretch it comes nearest at 2.47 eV, where ε is −2.0 + 21i across c and 2.3 + 25i along c."]}, "run_times": {"this_property": ["r²SCAN single point with independent-particle optics (28 atoms, 5×5×5 k-mesh, 290 empty bands): 1.7 h on 16 vCPUs (AMD EPYC)."]}}